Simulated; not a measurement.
{"formula": "LiAlGe", "space_group": "F-43m", "property": "point defect", "of": {"defect": "Ge vacancy"}, "method": {"name": "HSE06 supercell at one k-point, with the atoms held where r²SCAN left them after a search in PBEsol, and corrected for its size", "program": "VASP 6.6.1, with our DFT code for the band gap and the permittivities, our DFT code for the step to the valence-band top, and pydefect 0.10.1 for the correction", "known_error": "Seven anion vacancies' levels were 0.5 eV from measured ones on average. Any check of this hybrid's levels against measurement, here or in the notes, used r²SCAN's step from the supercell's highest filled level to the valence-band top. None was repeated with the hybrid's own step, which is used here. That step is calculated in our DFT code, and is taken to be the same in VASP."}, "caution": "Some of these results are doubtful; see the notes after them.", "structure": {"cell": {"a": 5.968}, "sites": [["Li", "4a", 0, 0, 0], ["Al", "4b", 0.5, 0.5, 0.5], ["Ge", "4c", 0.25, 0.25, 0.25]], "relaxed_in": "r²SCAN", "starting_structure": "a measured one from the Crystallography Open Database"}, "values": {"host_band_gap_eV": 0.42, "stable_charges": [1, 0], "further_charges_may_be_stable": true, "transition_levels": [{"charges": "+1/0", "above_valence_band_eV": 0.15, "below_conduction_band_eV": 0.27}]}, "ground_state": {"method": "r²SCAN", "program": "our DFT code", "energy_above_hull_meV_per_atom": 0, "magnetic_order": "none"}, "notes_on_the_results": {"notes": ["Charges from +4 to 0 were calculated, in a supercell of 48 atoms whose images lie 10.3 Å apart. There, at one mean-value k-point, away from Γ, VASP relaxed 13 defect structures with PBEsol, and then, with r²SCAN, the best at each charge that the defect held. A relaxation stops, often at its first step in the second functional, once it is predicted to gain under 4 meV more in the first or 8 meV in the second, and that gain is counted. One that runs out of steps may have up to 50 meV left. The size correction (after Kumagai and Oba) uses a static permittivity of 16.9.", "VASP then ran HSE06 on three of the defect's structures and on the perfect cell, with the atoms held. Those are the states that were stable in r²SCAN or might become so, and the hybrid hasn't tested any other charge. The valence-band top is the perfect cell's highest level, moved by HSE06's own step from its k-point to the true top, and the gap of 0.4 eV is HSE06's by our DFT code. The step from the perfect cell's highest filled level to the valence-band top is 0.90 eV, by two HSE06 runs in our DFT code on r²SCAN's structures: the perfect supercell at its one k-point, and the crystal's own cell on a k-mesh. Having only one k-point shifts that level, usually downwards through the exact exchange, and counting the step from it cancels that error.", "As the Fermi level rises through the gap, the defect's charge goes from +1 to 0. (+1/0) lies 0.15 eV above the valence-band top and 0.27 eV below the conduction-band bottom. No negative state was found to be stable in the gap.", "Counting from the valence-band top, the study from r²SCAN's energies, in the same gap, has (+1/0) at 0.22 eV.", "At a charge of +1, with one unpaired electron, its 4 nearest Li (at first 2.58 Å away) move about 0.35 Å inwards, and its 4 nearest Al (at first 2.58 Å away) move about 0.2 Å outwards. At a charge of 0, its 4 nearest Li (at first 2.58 Å away) move about 0.35 Å inwards, and its 4 nearest Al (at first 2.58 Å away) move about 0.1 Å outwards.", "No run was made at a negative charge, since the search stops where PBEsol shows no level of the defect's own for more electrons, so such a state isn't ruled out.", "In r²SCAN another spin lay about as low at a charge of 0. The hybrid wasn't run with that spin, so such a charge may be more stable than it seems here.", "The remaining notes are on the crystal's structure and ground state.", "Learned potentials relaxed some other structures of this formula and put them higher, and DFT didn't calculate them, so one may still be lower.", "In r²SCAN, a gap as narrow as this crystal's is often half the real one, or less."]}, "run_times": {"this_property": ["Our DFT code, r²SCAN single point (3 atoms, 6×6×6 k-mesh): 4 s on 4 vCPUs (AMD EPYC).", "Our DFT code, HSE06 single point with band energies (3 atoms, 7×7×7 k-mesh, bands at 2 k-points): 19 s on 16 vCPUs (AMD EPYC).", "Our DFT code, r²SCAN single point with band energies (3 atoms, 7×7×7 k-mesh, bands at 4 k-points): 5 s on 4 vCPUs (AMD EPYC).", "Our DFT code, r²SCAN DFPT Γ-point phonons, permittivity and Born charges with their ground state (3 atoms, 7×7×7 k-mesh, 10×10×10 k-mesh for the density and further k-points of its own for the field's response): 20 s on 4 vCPUs (AMD EPYC).", "pydefect, finite-size charge corrections, 13 runs: 2 s each on 4 vCPUs (AMD EPYC), summing to 26 s.", "Our DFT code, HSE06 single point of the perfect supercell for the step to the valence-band top (48 atoms, 1 k-point): 24 s on 16 vCPUs (Intel Xeon).", "Our DFT code, HSE06 single point with band edges for the step to the valence-band top (3 atoms, 441 k-points): 16 s on 16 vCPUs (Intel Xeon).", "Its runs, timed or not, include those on the perfect crystal, and the semilocal search for the defect's structures."]}}